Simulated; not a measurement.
{"formula": "La4ScZn", "space_group": "P4/mmm", "property": "magnetic ground state among collinear orders", "method": {"name": "r²SCAN", "program": "dft", "known_error": "On metals with no moment on V to Ni or in an f shell in our tests, it told rightly whether a magnet has a net moment or is an antiferromagnet in 4 of 7, gave moments to 7 of 18 that have no magnetic order, and made weak magnets' moments several times too large. Its competing phases and elements may have used any of our builds. Put on one zero, their energies agreed within 0.13 meV per atom in nine of ten, but about one magnetic run in fifty ended in another state."}, "notes": ["The moments are spins alone, and a site's is that within a sphere whose radius is about 0.4 of its atom's shortest bond.", "A label such as La1 counts that element's sites, in the structure's order.", "r²SCAN can give a metal moments that are too large, or that the real one lacks, and can choose the wrong order."], "caution": "Some of these results are doubtful; see the notes after them.", "structure": {"cell": {"a": 3.742, "c": 13.735}, "sites": [["La", "2g", 0, 0, 0.3658], ["La", "2h", 0.5, 0.5, 0.172], ["Sc", "1a", 0, 0, 0], ["Zn", "1d", 0.5, 0.5, 0.5]], "relaxed_in": "r²SCAN", "starting_structure": "a calculated one from the Alexandria database"}, "values": {"magnetic_order": "ferrimagnetic", "kind_of_order_is_decided_in_this_method": true, "net_moment_μB_per_formula_unit": 0.16, "magnetisation_T": 0.01, "site_moments_μB": {"La1": 0.21, "La2": 0.06, "Sc": -0.74, "Zn": -0.08}, "spin_polarisation_at_fermi_level_percent": -1, "list_of_orders": [{"order": "parallel spins on Sc", "energy_meV_per_magnetic_atom": 0}, {"order": "spins opposed in none of the Sc–Sc pairs at 3.74 Å and half at 13.74 Å", "energy_meV_per_magnetic_atom": 22}, {"order": "spins opposed in none of the Sc–Sc pairs at 3.74 Å and all at 13.74 Å", "energy_meV_per_magnetic_atom": 49}, {"order": "spins opposed in half of the Sc–Sc pairs at 3.74 Å and none at 13.74 Å (0.4 μB on Sc)", "energy_meV_per_magnetic_atom": 75}]}, "ground_state": {"method": "r²SCAN", "program": "dft", "energy_above_hull_meV_per_atom": 55}, "notes_on_the_results": {"notes": ["By their coarse meshes of k-points, the list's energies can be several meV off.", "The polarisation is averaged over about 0.1 eV, and is negative since it favours the minority spin.", "The sites' moments are largely cancelled by an opposed spin that is spread over the other atoms and between them.", "This is the lowest state found from eight collinear starts. The list's distances and energies, per Sc, are from rougher runs with fewer k-points, on the structure relaxed from parallel spins. With the full k-points, and relaxed only where that promised a gain, the best other state of short period whose large spins aren't parallel (spins opposed in none of the pairs at 3.74 Å and all at 13.74 Å) lies 48 meV per Sc higher. An order that turns over less often, as with two layers up and two down, or unevenly, as with one spin in four, lies closer to parallel spins, at +23 meV per Sc with the full k-points, but isn't counted as the best other state. The list leaves out further states, from +87 up."]}}